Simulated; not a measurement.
{"formula": "(NH4)2Fe(SO4)2·6H2O", "space_group": "P2_1/c", "property": "band gap", "method": {"name": "HSE06, without phonons or spin–orbit coupling", "program": "dft", "known_error": "In our tests on 44 magnetic insulators of 3d metals, HSE06 missed the measured gap, mostly an edge of absorption, by 0.7 eV on average, and was usually too wide."}, "notes": ["The least direct gap is taken within one spin.", "Excitations within a partly filled d shell can absorb light far below this gap.", "Coordinates of k are in the reciprocal axes of the conventional cell.", "The remaining notes are on the crystal's structure and ground state.", "r²SCAN+U+rVV10 can choose the wrong magnetic order, or give one to a crystal that really has none."], "caution": "The crystal's structure or ground state is in some doubt; see the notes after the results.", "values": {"band_gap_eV": 4.22, "gap_type": "between opposite spins", "valence_top_at": "zone-boundary point k = (0.5, 0, −0.5)", "conduction_bottom_at": "Γ", "least_direct_gap_eV": 4.23, "least_direct_gap_at": "Γ", "sizes_of_the_largest_moments_within_atomic_spheres_μB": {"Fe": 3.51}}, "structure": {"cell": {"a": 6.25, "b": 12.287, "c": 9.055, "beta": 106.99}, "sites": [["N", "4e", 0.3549, 0.1597, 0.6443], ["H", "4e", 0.0051, 0.6922, 0.6452], ["H", "4e", 0.0626, 0.5994, 0.7712], ["H", "4e", 0.1005, 0.1188, 0.2659], ["H", "4e", 0.1923, 0.1692, 0.5768], ["H", "4e", 0.3235, 0.0903, 0.2264], ["H", "4e", 0.3277, 0.6494, 0.5258], ["H", "4e", 0.3445, 0.5602, 0.4079], ["H", "4e", 0.3788, 0.0793, 0.679], ["H", "4e", 0.3889, 0.2098, 0.7387], ["H", "4e", 0.4565, 0.1794, 0.5766], ["Fe", "2a", 0, 0, 0], ["S", "4e", 0.265, 0.6279, 0.0844], ["O", "4e", 0.0309, 0.1172, 0.8341], ["O", "4e", 0.0545, 0.6729, 0.1046], ["O", "4e", 0.1671, 0.1122, 0.1813], ["O", "4e", 0.2187, 0.5583, 0.9471], ["O", "4e", 0.3079, 0.571, 0.5051], ["O", "4e", 0.3847, 0.5635, 0.2235], ["O", "4e", 0.4134, 0.7201, 0.07]], "relaxed_in": "r²SCAN+U+rVV10 (U = 2.5 eV on Fe)", "starting_structure": "a measured one from the Crystallography Open Database"}, "ground_state": {"method": "r²SCAN+U+rVV10", "program": "dft", "energy_above_hull_meV_per_atom": 0, "band_gap_eV": 3.46, "magnetic_order": "ferromagnetic", "kind_of_order_is_decided_in_this_method": false}, "notes_on_the_results": {"notes": ["The valence top is in the minority spin, and the conduction bottom in the other.", "The remaining notes are on the crystal's structure and ground state.", "The magnetic order is undecided, since the lowest states are too close to rank with confidence."]}, "run_times": {"this_property": ["HSE06 single point with band energies (78 atoms, 12 k-points, bands at 6 k-points, spin-polarised): 3.1 min on 32 vCPUs (Intel Xeon)."]}}